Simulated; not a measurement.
{"material": "amorphous SiO₂/largely crystalline HfO₂ with an oxide layer of 50% Pr and 50% W", "family": "dipole layers between amorphous silica and largely crystalline hafnia", "design": {"dopant": "Pr", "codopant": "W", "share": 50}, "added_cations_1e14_per_cm2": {"Pr": 3.63, "W": 3.63}, "method": "Learned potentials made this structure. NEP89 quenched the two films, and PET-MAD relaxed them, and then, with every mass set to 25 u, melted the middle of the stack at 5000 K, held it at 3200 K for 4.5 ps, cooled it to 1400 K in 9 ps and then to 100 K, and relaxed it. r²SCAN in our DFT code at 500 eV (PAW, Γ point, dipole correction) then relaxed it for up to 12 steps, towards 0.12 eV/Å. Atoms tagged 0 stayed where the potentials put them, and those tagged 2 moved as one body. The undoped stacks' and crystalline oxides' values were calculated beforehand in our DFT code, with the same PAW files. A threshold shift is the vacuum step of a blank, which is the same stack with a layer of HfO₂, less this stack's. The learned potential is poor for open 4f shells, so it melted La in place of Pr, and only the DFT relaxation tells the two apart. There Pr is trivalent, with its 4f electrons held in the core, so their levels are left out of the gap.", "check_against_measurements": "This method missed its check: for six elements, differences between mean shifts were 0.32 V off, where 0.25 was allowed and predicting no change gives 0.44. That supports a large change's direction, and not its size. The other quantities are unchecked. No measured shift was compared for Pr. No measured shift was compared for W.", "limits": "There is no silicon channel, gate metal or fixed charge, and the layer was put at the interface by hand. The potentials have no explicit long-range electrostatics. PET-MAD's energies favour large dipoles more than r²SCAN's do, so it probably exaggerates differences between layers. The slab's free faces can set its gap. The melt's height is fixed by an assumed volume for each oxide, which the added thickness mostly repeats.", "note": "This is one small glass. Its step scatters from glass to glass by 0.6 to 1.2 V, depending on the layer, so only the mean of many is a prediction. A state's shares are as our DFT code divides it among the atoms, and another division would give other shares.", "caution": "Some of these results are doubtful; see the notes after them.", "zero_of_the_shifts": "The blank only adds HfO₂ to HfO₂, which should shift nothing, yet its vacuum step lies 0.26 ± 0.05 V from that of the stack with no layer, for an unknown cause. So the zero of these shifts is unsure by about that much, and those from the blank were mostly more negative than the measured ones.", "threshold_shift_of_all_cells_V": {"mean": -0.408, "standard_error": 0.081, "cells": 127, "mean_from_the_stack_with_no_layer": -0.145}, "r2SCAN": {"vacuum_step_hafnia_less_silica_eV": -2.361, "slab_gap_eV": 3.207, "highest_filled_state_shares": {"O": 0.95, "Si": 0.03, "Hf": 0.0, "W": 0.0, "Pr": 0.01}, "lowest_empty_state_shares": {"O": 0.4, "Si": 0.0, "Hf": 0.08, "W": 0.51, "Pr": 0.0}, "threshold_shift_V": 0.736, "largest_force_left_eV_per_angstrom": 0.757, "dopants": {"Pr": {"effective_coordination_number": 5.37, "oxygen_bond_angstrom": 2.412, "share_of_its_oxygens_on_Si": 0.3, "share_of_its_oxygens_on_Hf": 0.52}, "W": {"effective_coordination_number": 4.37, "oxygen_bond_angstrom": 1.832, "share_of_its_oxygens_on_Si": 0.16, "share_of_its_oxygens_on_Hf": 0.53}}, "Si_O_Si_bridges": 44, "oxygens_on_one_Si": 9, "O_O_bonds": 0}, "structure_from_the_learned_potentials": {"cell_angstrom": [10.5, 10.5, 30.0], "elements": "O Si O O O O O O O O O O O Si Si Si O O Si Si O O O O Si Si O Si Si O Si O Si O O O O Si O Si Si O O O Si O O O O O Si O O O O O O O Si O Si O Si O O Si Si Si Si O O O O Hf O O O Hf O O O Hf O O Hf O O Hf Hf O O Hf O O O O Hf O O O O Hf Hf O Hf O Hf Hf O Hf O O O Hf O O Hf O O Hf O O O Hf Hf O Hf O O O O Hf Hf O O Hf O O O O O Hf O O W O O Pr O O Pr O O W W W O O Pr O O O O O Pr O O O O O", "tags": "10011000111011110011001000001110011011000111110101101001111000011100110012112122211122112221111112212122222121121222112122112111221221122111222111111111111111111111111111", "positions_angstrom": [[9.359, 0.194, 11.502], [8.002, 7.991, 5.975], [7.133, 3.147, 7.346], [7.855, 6.646, 9.423], [0.691, 7.089, 11.654], [8.863, 3.274, 5.438], [6.727, 7.056, 5.588], [1.797, 2.548, 8.425], [8.689, 6.783, 12.595], [4.498, 4.674, 12.608], [3.801, 4.144, 10.032], [3.029, 1.208, 6.511], [1.105, 9.456, 11.284], [9.246, 1.319, 12.65], [0.848, 3.819, 11.366], [3.397, 3.68, 13.362], [7.755, 9.486, 5.313], [6.931, 1.698, 5.089], [4.992, 4.382, 11.07], [4.574, 8.955, 12.29], [6.109, 5.636, 7.721], [7.339, 0.576, 7.45], [0.303, 2.478, 10.594], [2.779, 5.827, 8.327], [5.842, 5.8, 6.134], [6.678, 1.872, 8.216], [9.803, 2.257, 7.894], [6.895, 0.259, 5.891], [4.161, 8.835, 9.394], [0.287, 6.304, 14.17], [10.19, 6.254, 12.608], [10.271, 7.116, 8.106], [10.006, 3.238, 6.575], [2.624, 8.412, 9.668], [6.528, 0.77, 12.146], [5.298, 10.439, 5.893], [5.951, 5.55, 10.527], [7.028, 2.001, 11.247], [10.113, 4.796, 7.021], [2.876, 5.554, 6.727], [8.895, 7.682, 8.765], [7.294, 1.772, 9.682], [5.846, 3.066, 11.255], [4.638, 9.605, 10.768], [10.285, 9.899, 10.452], [2.996, 8.461, 12.414], [8.03, 8.326, 7.56], [1.236, 4.707, 10.076], [1.516, 6.285, 6.142], [8.593, 0.676, 14.026], [2.056, 7.872, 11.169], [4.183, 9.732, 8.059], [8.374, 2.522, 11.992], [0.881, 2.665, 5.926], [4.234, 6.1, 6.003], [9.363, 8.736, 9.868], [4.465, 10.11, 13.436], [5.685, 7.882, 12.562], [2.689, 5.325, 9.828], [3.01, 3.944, 6.534], [10.464, 6.344, 6.682], [6.355, 4.455, 5.319], [4.367, 0.51, 7.096], [10.283, 4.66, 12.205], [0.315, 0.338, 9.233], [6.273, 6.401, 9.161], [2.219, 2.569, 6.845], [7.271, 3.165, 5.733], [0.413, 1.935, 9.047], [5.262, 7.655, 9.141], [9.401, 7.14, 5.676], [5.075, 1.674, 7.999], [7.346, 9.904, 20.71], [9.14, 9.986, 24.483], [2.16, 1.459, 19.158], [0.855, 4.654, 20.788], [5.64, 8.523, 23.09], [9.19, 3.858, 21.048], [2.14, 0.746, 22.903], [2.141, 3.271, 23.091], [7.391, 0.78, 24.859], [7.647, 5.4, 18.79], [0.109, 9.992, 20.603], [3.065, 4.364, 14.762], [7.39, 7.404, 23.379], [3.889, 6.031, 24.851], [0.598, 4.64, 16.528], [2.083, 10.268, 20.28], [2.141, 9.988, 24.484], [3.892, 8.839, 24.911], [9.138, 0.74, 22.9], [5.458, 9.892, 20.089], [5.605, 0.849, 18.675], [8.662, 4.96, 14.621], [6.209, 0.38, 15.844], [7.405, 4.935, 20.886], [7.555, 1.224, 17.541], [3.891, 0.78, 24.854], [2.141, 8.521, 23.092], [10.438, 2.227, 21.213], [5.641, 5.997, 22.898], [4.07, 2.177, 19.171], [3.89, 2.156, 23.384], [9.14, 3.266, 23.095], [5.641, 4.74, 24.48], [7.387, 3.59, 24.909], [3.889, 7.407, 23.381], [5.768, 1.157, 13.925], [7.389, 8.838, 24.906], [7.436, 3.803, 15.817], [4.013, 0.694, 20.704], [0.392, 3.587, 24.909], [6.76, 3.081, 17.629], [5.641, 9.989, 24.483], [9.142, 8.518, 23.091], [0.388, 6.028, 24.859], [8.954, 0.651, 20.829], [9.05, 1.117, 18.848], [9.144, 5.99, 22.898], [3.29, 8.092, 18.193], [2.135, 5.995, 22.901], [3.891, 3.59, 24.909], [7.777, 2.315, 21.265], [4.008, 4.856, 16.434], [0.39, 7.401, 23.385], [1.682, 9.262, 18.539], [5.355, 5.019, 20.91], [3.433, 6.623, 16.876], [0.391, 8.837, 24.911], [7.39, 6.031, 24.851], [5.831, 5.082, 15.723], [2.14, 4.739, 24.482], [7.389, 2.153, 23.385], [9.22, 4.036, 19.105], [3.473, 3.435, 17.738], [0.391, 2.152, 23.383], [5.64, 3.273, 23.089], [3.57, 8.808, 20.222], [6.313, 7.952, 15.608], [8.777, 2.212, 16.232], [5.643, 0.747, 22.902], [9.141, 4.738, 24.483], [0.388, 0.778, 24.855], [3.743, 6.288, 21.185], [9.991, 5.781, 15.778], [5.349, 8.485, 18.512], [3.959, 2.152, 13.581], [9.698, 8.742, 18.5], [0.174, 1.717, 13.306], [8.437, 7.067, 19.223], [0.456, 2.747, 18.048], [5.628, 5.495, 19.046], [0.684, 7.366, 21.234], [5.853, 9.203, 16.711], [10.168, 0.675, 15.23], [1.863, 6.11, 20.789], [4.022, 9.347, 16.657], [2.146, 3.429, 12.312], [6.741, 6.234, 13.507], [6.56, 2.886, 14.309], [2.97, 6.423, 10.952], [8.438, 5.37, 16.934], [0.778, 9.961, 14.53], [9.526, 10.202, 16.551], [2.175, 0.371, 12.96], [4.306, 3.394, 20.698], [2.078, 6.5, 19.078], [10.173, 7.33, 16.616], [7.39, 9.604, 17.709], [0.89, 1.738, 15.998]]}, "structure_after_r2SCAN": {"cell_angstrom": [10.5, 10.5, 30.0], "elements": "O Si O O O O O O O O O O O Si Si Si O O Si Si O O O O Si Si O Si Si O Si O Si O O O O Si O Si Si O O O Si O O O O O Si O O O O O O O Si O Si O Si O O Si Si Si Si O O O O Hf O O O Hf O O O Hf O O Hf O O Hf Hf O O Hf O O O O Hf O O O O Hf Hf O Hf O Hf Hf O Hf O O O Hf O O Hf O O Hf O O O Hf Hf O Hf O O O O Hf Hf O O Hf O O O O O Hf O O W O O Pr O O Pr O O W W W O O Pr O O O O O Pr O O O O O", "tags": "10011000111011110011001000001110011011000111110101101001111000011100110012112122211122112221111112212122222121121222112122112111221221122111222111111111111111111111111111", "positions_angstrom": [[9.307, 0.214, 11.493], [8.002, 7.991, 5.975], [7.133, 3.147, 7.346], [7.838, 6.659, 9.426], [0.599, 7.111, 11.669], [8.863, 3.274, 5.438], [6.727, 7.056, 5.588], [1.797, 2.548, 8.425], [8.606, 6.781, 12.712], [4.456, 4.66, 12.616], [3.726, 4.147, 10.062], [3.029, 1.208, 6.511], [1.054, 9.475, 11.304], [9.148, 1.319, 12.652], [0.773, 3.855, 11.328], [3.322, 3.669, 13.341], [7.755, 9.486, 5.313], [6.931, 1.698, 5.089], [4.942, 4.393, 11.065], [4.494, 8.939, 12.298], [6.109, 5.636, 7.721], [7.339, 0.576, 7.45], [0.264, 2.49, 10.585], [2.779, 5.827, 8.327], [5.842, 5.8, 6.134], [6.678, 1.872, 8.216], [9.803, 2.257, 7.894], [6.895, 0.259, 5.891], [4.117, 8.829, 9.394], [0.259, 6.147, 14.135], [10.096, 6.243, 12.594], [10.271, 7.116, 8.106], [10.006, 3.238, 6.575], [2.569, 8.424, 9.674], [6.423, 0.782, 12.138], [5.298, 10.439, 5.893], [5.905, 5.545, 10.506], [6.955, 2.005, 11.241], [10.113, 4.796, 7.021], [2.876, 5.554, 6.727], [8.895, 7.682, 8.765], [7.273, 1.764, 9.688], [5.773, 3.062, 11.216], [4.571, 9.59, 10.784], [10.246, 9.922, 10.452], [2.908, 8.463, 12.431], [8.03, 8.326, 7.56], [1.17, 4.737, 10.038], [1.516, 6.285, 6.142], [8.437, 0.678, 13.993], [1.978, 7.878, 11.169], [4.183, 9.732, 8.059], [8.295, 2.53, 11.995], [0.881, 2.665, 5.926], [4.234, 6.1, 6.003], [9.351, 8.741, 9.867], [4.38, 10.088, 13.458], [5.59, 7.864, 12.585], [2.636, 5.337, 9.827], [3.01, 3.944, 6.534], [10.464, 6.344, 6.682], [6.355, 4.455, 5.319], [4.367, 0.51, 7.096], [10.15, 4.672, 12.114], [0.308, 0.346, 9.242], [6.253, 6.41, 9.159], [2.219, 2.569, 6.845], [7.271, 3.165, 5.733], [0.409, 1.94, 9.044], [5.222, 7.651, 9.143], [9.401, 7.14, 5.676], [5.075, 1.674, 7.999], [7.106, 9.641, 20.742], [8.876, 9.298, 24.427], [1.986, 1.327, 19.15], [1.26, 4.086, 20.221], [5.376, 7.835, 23.034], [8.724, 3.415, 21.113], [1.876, 0.058, 22.847], [1.876, 2.583, 23.035], [7.126, 0.092, 24.803], [7.697, 5.406, 18.831], [-0.102, 9.592, 20.571], [2.995, 4.348, 14.749], [7.125, 6.716, 23.323], [3.624, 5.343, 24.795], [0.538, 4.597, 16.557], [1.829, 10.23, 20.374], [1.876, 9.3, 24.428], [3.627, 8.151, 24.855], [8.874, 0.052, 22.844], [5.184, 9.949, 20.375], [5.348, 0.754, 18.855], [8.539, 4.882, 14.647], [6.088, 0.306, 15.91], [7.188, 4.755, 20.865], [7.513, 1.102, 17.467], [3.626, 0.092, 24.798], [1.876, 7.833, 23.036], [10.224, 1.808, 21.217], [5.376, 5.309, 22.842], [3.844, 2.092, 19.141], [3.626, 1.468, 23.328], [8.876, 2.578, 23.039], [5.376, 4.052, 24.424], [7.123, 2.902, 24.853], [3.624, 6.719, 23.325], [5.699, 1.118, 13.936], [7.125, 8.15, 24.85], [7.278, 3.74, 15.882], [3.718, 0.871, 21.018], [0.127, 2.899, 24.853], [6.627, 2.894, 17.621], [5.377, 9.301, 24.427], [8.877, 7.83, 23.035], [0.123, 5.34, 24.803], [8.776, 0.237, 20.736], [8.986, 0.919, 18.832], [8.879, 5.302, 22.842], [3.152, 8.114, 18.234], [1.87, 5.307, 22.845], [3.626, 2.902, 24.853], [7.469, 1.896, 21.194], [3.864, 4.849, 16.444], [0.125, 6.713, 23.329], [1.53, 9.239, 18.541], [5.186, 5.038, 20.675], [3.307, 6.606, 16.95], [0.126, 8.149, 24.855], [7.125, 5.343, 24.795], [5.698, 5.044, 15.747], [1.875, 4.051, 24.426], [7.125, 1.465, 23.329], [9.132, 3.91, 19.268], [3.315, 3.377, 17.705], [0.126, 1.464, 23.327], [5.376, 2.585, 23.033], [3.352, 8.893, 20.335], [6.183, 7.876, 15.749], [8.68, 2.184, 16.212], [5.378, 0.059, 22.846], [8.876, 4.05, 24.427], [0.124, 0.09, 24.799], [3.542, 6.188, 21.201], [9.91, 5.662, 15.71], [5.148, 8.521, 18.649], [3.852, 2.121, 13.534], [9.676, 8.702, 18.274], [0.064, 1.689, 13.372], [8.494, 7.038, 19.235], [0.402, 2.76, 18.131], [5.661, 5.596, 18.889], [0.23, 6.544, 21.234], [5.711, 9.15, 16.84], [10.031, 0.67, 15.213], [1.728, 5.721, 20.679], [3.881, 9.331, 16.7], [2.045, 3.494, 12.314], [6.619, 6.268, 13.655], [6.43, 2.852, 14.339], [2.89, 6.434, 10.964], [8.392, 5.208, 16.984], [0.64, 9.918, 14.579], [9.19, 10.175, 16.432], [2.103, 0.284, 13.024], [4.211, 3.453, 20.48], [1.936, 6.529, 19.128], [9.958, 7.265, 16.454], [7.244, 9.529, 17.817], [0.744, 1.638, 16.099]]}, "notes_on_the_results": {"known_limit": "Where our DFT code holds a lanthanide's 4f shell in the core, it uses pslibrary's PAW files with an added f projector. That projector was set by agreement with VASP, so a repeat in VASP isn't wholly independent. "}, "run_times": ["melt and quench of 2 cells with the learned potential PET-MAD, 64 runs (170 atoms): 2,576 to 5,684 s each on 4 vCPUs (AMD EPYC, Intel Xeon).", "r²SCAN relaxation in our DFT code, 128 runs (170 atoms): 158 to 1,750 s each on 16 vCPUs (AMD EPYC, Intel Xeon).", "HSE06 single point in our DFT code, 4 runs (170 atoms): 580 to 999 s each on 16 vCPUs (AMD EPYC, Intel Xeon)."]}